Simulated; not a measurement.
{"formula": "Rb2U3NpO12", "space_group": "R-3m", "property": "band gap", "method": {"name": "HSE06, without phonons or spin–orbit coupling", "program": "dft", "known_error": "We have no test on such magnets, and in our tests on four magnetic dioxides of actinides HSE06 missed the measured gap by 0.3 eV on average."}, "notes": ["The least direct gap is taken within one spin.", "HSE06's band edges were sought on its k-mesh, at points where the ground state's bands lie at or near their edges, and where its own levels pointed to a narrower gap. So a place that symmetry doesn't fix is usually taken from those bands, and is only rough.", "HSE06 with spin–orbit coupling isn't set up here for magnets.", "Spin–orbit coupling, which is left out, splits a partly filled f shell, and may change this gap markedly.", "Coordinates of k are in the reciprocal axes of the conventional cell.", "The remaining notes are on the crystal's structure and ground state.", "A partly filled 5f shell has several states in r²SCAN, and a calculation can end in one that is up to 0.1 eV per atom above the lowest, with another gap and another ranking of the magnetic orders.", "The ground state's moments on uranium and neptunium are the spins alone, without the orbital moments that spin–orbit coupling brings. The real moments on uranium and neptunium, and their order, may be quite different, or they may vanish.", "r²SCAN can give a metal moments that are too large, or that the real one lacks, and can choose the wrong order."], "caution": "Some of these results are doubtful; see the notes after them.", "structure": {"cell": {"a": 7.856, "c": 19.343}, "sites": [["Rb", "6c", 0, 0, 0.3809], ["U", "9d", 0.5, 0, 0.5], ["Np", "3a", 0, 0, 0], ["O", "18h", 0.1287, 0.8713, 0.19], ["O", "18h", 0.1248, 0.8752, 0.9399]], "relaxed_in": "r²SCAN", "starting_structure": "a calculated one from the Alexandria database"}, "values": {"band_gap_eV": 1.92, "gap_type": "between opposite spins", "valence_top_at": "near k = (0, 0.4, 0.5)", "conduction_bottom_at": "Γ", "least_direct_gap_eV": 1.94, "least_direct_gap_at": "near k = (0, 0.4, 0.5)", "band_gap_with_spin_orbit_eV": null}, "ground_state": {"method": "r²SCAN", "program": "dft", "energy_above_hull_meV_per_atom": 60, "band_gap_eV": 0.0, "band_gap_with_spin_orbit_eV": 0.0, "magnetic_order": "ferrimagnetic", "kind_of_order_is_decided_in_this_method": false}, "notes_on_the_results": {"notes": ["The valence top is in the majority spin, and the conduction bottom in the other.", "HSE06's state is the lower of two that were found with the d or f orbitals filled differently, by 30 meV per atom.", "The structure was relaxed as a metal's, since r²SCAN leaves it no gap.", "The remaining notes are on the crystal's structure and ground state.", "The magnetic order is undecided, since the lowest states are too close to rank with confidence.", "The ground state's Fermi level lies about 0.2 eV above a gap of about 1.2 eV, with 2 electrons between them for every 18 atoms, and less than 0.1 eV below a gap of about 0.7 eV, with 1 hole between them for every 18 atoms. r²SCAN puts the filled 5f levels of uranium and neptunium too high and the empty ones too low, which can close a gap, and then makes its magnetic order unreliable. Such salts are usually insulators, so the real crystal may well have a gap."]}, "run_times": {"this_property": ["HSE06 single point with band energies (18 atoms, 50 k-points, bands at 4 k-points, spin-polarised): 7.1 min on 16 vCPUs (Intel Xeon).", "HSE06 single point with band energies (18 atoms, 50 k-points, bands at 4 k-points, spin-polarised): 7.2 min on 32 vCPUs (Intel Xeon).", "PBEsol+U single point, 4 runs (18 atoms, 2×2×2 k-mesh, spin-polarised): 23 to 90 s each on 4 vCPUs (Intel Xeon), summing to 3.5 min.", "PBEsol+U search for the lowest filling of the orbitals (18 atoms, 2×2×2 k-mesh, spin-polarised, light settings): 65 s on 4 vCPUs (Intel Xeon).", "Together these used 6.0 vCPU-hours."]}}